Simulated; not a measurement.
{"formula": "RbNaHfCl6", "space_group": "P-31c", "property": "spin–orbit splittings at the band edges", "method": {"name": "r²SCAN with spin–orbit coupling", "program": "dft", "known_error": "In our tests on 11 semiconductors with no atom heavier than tellurium, r²SCAN's split-off energies were typically 5% under the measured ones (in Carrier and Wei, arXiv:cond-mat/0403409), while its gaps are usually too narrow, and its spin splittings have had only one test against measurement (Sakano et al., arXiv:1205.3005)."}, "notes": ["The bands, and so the gap, were made self-consistent with spin–orbit coupling, with no atom moved.", "The crystal has an inversion, which with time reversal keeps every level twofold, so no band's spins are split.", "Coordinates of k are in the reciprocal axes of the conventional cell.", "The remaining notes are on the crystal's structure and ground state.", "The gap of a halide in r²SCAN+rVV10 is typically 25 to 35% too narrow, by our tests."], "values": {"r²SCAN_gap_without_the_coupling_eV": 4.86, "r²SCAN_gap_with_the_coupling_eV": 4.79, "valence_top_at": "near k = (0.25, 0.21, 0.42)", "conduction_bottom_at": "Γ", "valence_spin_splitting_meV": 0, "valence_spin_splitting_coefficient_α_eV_Å": 0, "conduction_spin_splitting_meV": 0, "conduction_spin_splitting_coefficient_α_eV_Å": 0}, "structure": {"cell": {"a": 6.89, "c": 13.55}, "sites": [["Rb", "2b", 0, 0, 0], ["Na", "2c", "1/3", "2/3", 0.25], ["Hf", "2d", "2/3", "1/3", 0.25], ["Cl", "12i", 0.033, 0.3882, 0.6444]], "relaxed_in": "r²SCAN+rVV10", "starting_structure": "a calculated one from the Alexandria database"}, "ground_state": {"method": "r²SCAN+rVV10", "program": "dft", "energy_above_hull_meV_per_atom": 38, "magnetic_order": "none"}, "notes_on_the_results": {"notes": ["Without the coupling, neither edge is a threefold level that lies clear of the other bands, so no split-off energy is given."]}, "run_times": {"this_property": ["r²SCAN single point, 2 runs (18 atoms): 16 s (32 k-points) and 22 s (75 k-points) on 4 vCPUs (Intel Xeon).", "r²SCAN single point with band energies, 2 runs (18 atoms, 32 k-points): 7 s (bands at 23 k-points) and 9 s (bands at 29 k-points) on 16 vCPUs (AMD EPYC).", "r²SCAN single point with band energies (18 atoms, 32 k-points, bands at 12 k-points): 22 s on 4 vCPUs (AMD EPYC).", "r²SCAN+SOC single point with band energies (18 atoms, 32 k-points, with a search for the band edges over many further k-points): 11 s on 16 vCPUs (AMD EPYC).", "Together these used 11 vCPU-minutes."]}}